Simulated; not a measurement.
{"formula": "CdGeP2", "space_group": "I-42d", "property": "the band gap in LAK, TASK, mTASK or HLE17, semilocal stand-ins for a hybrid", "method": {"name": "a meta-GGA made for gaps, starting from the crystal as relaxed in r²SCAN", "program": "VASP 6.6.1", "settings": {"functional": "HLE17"}, "run_in": "HLE17", "in_general": "Each meta-GGA is self-consistent on the ground state's structure and magnetic order, without spin–orbit coupling. In our tests against measured gaps, mean errors for s–p semiconductors and wide-gap insulators were: TASK +0.1 and −0.5 eV, mTASK +0.4 and +0.5, LAK −0.2 and −2.4, HLE17 −0.3 and −1.7, and r²SCAN −0.6 and −2.5. All were low for oxides with empty d shells, and TASK averaged −0.7 in oxides and fluorides. VASP gives the levels, and our own scripts find the band edges. Any check in GPAW calls Libxc through a wrapper of our own for LAK and HLE17, and makes some of its PAW files afresh.", "caveats": ["HLE17's authors scaled its exchange and correlation empirically, partly to match semiconductors' measured band gaps, and this crystal may have been among those used."]}, "values": {"band_gap_in_HLE17_in_eV": 1.08, "excess_of_the_least_direct_gap_over_the_band_gap_in_HLE17_in_eV": 0}, "structure": {"cell": {"a": 5.76, "c": 10.828}, "sites": [["Cd", "4a", 0, 0, 0], ["Ge", "4b", 0, 0, 0.5], ["P", "8d", 0.2834, 0.25, 0.125]], "relaxed_in": "r²SCAN", "starting_structure": "a measured one from the Crystallography Open Database"}, "notes_on_the_results": {"notes": ["Band gap in HLE17, by VASP, on the structure that r²SCAN gave: 1.08 eV, direct, at Γ.", "Band gap in r²SCAN itself, by our DFT code in the ground state: 1.25 eV, direct, at Γ."]}, "run_times": {"this_calculation": ["VASP, HLE17 ground state and band-edge search (8 atoms, 75 k-points): 1.9 min on 16 vCPUs (AMD EPYC)."]}}